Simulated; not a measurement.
{"formula": "CsTl2U3S8", "space_group": "Cm", "property": "refractive index and optical absorption", "method": {"name": "r²SCAN+rVV10 by independent particles, moved to HSE06's gap, without excitons, local fields, phonons or spin–orbit coupling", "program": "dft", "known_error": "We have no test on magnets, and in our tests on 54 other crystals with direct gaps over 1.2 eV, it missed the refractive index measured below the gap by 3% on average."}, "notes": ["Spin–orbit coupling, which is left out, splits a partly filled f shell, and may change the gap and this spectrum markedly.", "The onsets share the error of HSE06's gap. We have no test on such magnets, and in our tests on four magnetic dioxides of actinides HSE06 missed the measured gap by 0.3 eV on average.", "Coordinates of k are in the reciprocal axes of the conventional cell.", "The remaining notes are on the crystal's structure and ground state.", "A partly filled 5f shell has several states in r²SCAN, and a calculation can end in one that is up to 0.1 eV per atom above the lowest, with another gap and another ranking of the magnetic orders. An order of the 5f electrons can distort a crystal far more here than it really does: in our tests it strained a cubic one by 3.5%.", "The ground state's moments on uranium are the spins alone, without the orbital moments that spin–orbit coupling brings. The real moments on uranium, and their order, may be quite different, or they may vanish.", "r²SCAN puts the filled 5f levels of uranium too high and the empty ones too low, so the real gap may be much wider than r²SCAN's.", "The ground state's two gaps alone don't show whether spin–orbit coupling has inverted the bands.", "With spin–orbit coupling a gap in r²SCAN+rVV10 is usually too narrow, unless the bands are inverted, so it needn't be nearer the real one than the gap without.", "r²SCAN+rVV10 can choose the wrong magnetic order, or give one to a crystal that really has none."], "caution": "Some of these results are doubtful; see the notes after them.", "structure": {"cell": {"a": 13.795, "b": 8.178, "c": 10.2, "beta": 128.36}, "sites": [["Cs", "2a", 0, 0, 0], ["Tl", "2a", 0.2897, 0, 0.9618], ["Tl", "2a", 0.6254, 0, 0.1741], ["U", "2a", 0.2829, 0, 0.545], ["U", "4b", 0.0283, 0.2519, 0.5341], ["S", "2a", 0.0225, 0, 0.6937], ["S", "2a", 0.0337, 0, 0.3606], ["S", "2a", 0.5287, 0, 0.7177], ["S", "2a", 0.5378, 0, 0.3761], ["S", "4b", 0.2749, 0.2236, 0.7237], ["S", "4b", 0.2829, 0.22, 0.3557]], "relaxed_in": "r²SCAN+rVV10", "starting_structure": "a calculated one from the Alexandria database"}, "values": {"refractive_index_at_long_wavelengths": 2.55, "electronic_permittivity": 6.51, "refractive_index_at_589_nm": 2.1, "refractive_index_at_589_nm_by_polarisation": {"at 3° from a": 1.21, "nearly perpendicular to the ab plane": 2.37, "along b": 2.53}, "birefringence_at_long_wavelengths": 0.6, "birefringence_at_589_nm": 1.325, "abbe_number": null, "onset_of_direct_absorption_at_1_per_μm_eV": 1.56, "onset_above_band_gap_eV": 0.06, "onset_of_direct_absorption_at_10_per_μm_eV": 1.56, "direct_absorption_at_589_nm_per_μm": 7.5, "efficiency_of_an_ideal_solar_cell_0.5_μm_thick_by_direct_absorption_percent": 29.7}, "ground_state": {"method": "r²SCAN+rVV10", "program": "dft", "energy_above_hull_meV_per_atom": 68, "magnetic_order": "ferromagnetic", "kind_of_order_is_decided_in_this_method": false}, "notes_on_the_results": {"notes": ["Every transition is moved up by 1.24 eV, which makes the least direct gap 1.56 eV, as in HSE06. The band gap in HSE06 is 1.50 eV, and without phonons nothing is absorbed between the two.", "The transition across r²SCAN+rVV10's least direct gap, at the zone-boundary point k = (0.5, 0.5, 0), is weak: its Kane energy 2|p|²/m is 0.13 eV, as a mean over polarisations. No transition at that point up to 3.0 eV higher has a mean Kane energy of 1 eV. But absorption is strong just above that gap, so the transition across the least direct gap doesn't describe the edge.", "Some polarisation reaches 1 per μm at 1.56 eV, and at 2.25 eV all of them do, a spread of 0.70 eV. The first polarisation lies along a and the last at 57° from c, 72° apart.", "Up to 9 eV, the mean ε₂, smoothed by 0.1 eV, has peaks of 8.5 at 1.6 eV and 6.8 at 6.2 eV.", "Light of 589 nm lies above the direct gap, so the index there is the real part of a complex one, which we haven't tested and which can change fast with the wavelength. The mean index rises by 0.0571 from 656 to 486 nm, for an Abbe number of 19.4, which doesn't count, since the crystal absorbs at or near those wavelengths.", "Sunlight (AM1.5G) offers 29.0 mA/cm² above the band gap of 1.50 eV, of which a film 500 nm thick on a mirror, with no reflection at its front, absorbs 26.8 by direct transitions. With only the radiative loss of a perfect absorber with that gap, a film's efficiency would be 29.7%. That is as uncertain as the absorption near the edge.", "The shift exceeds the gap that it corrects, so the strength of the absorption near the edge is uncertain. Where that absorption is strong, the index is uncertain too, even at long wavelengths. In a magnet one shift for all transitions is crude, and those within an ion's own shell, which colour many such crystals, are missing. With Tl and uranium, spin–orbit coupling could lower the edge by anything from almost nothing to about 1.2 eV, and no value from this spectrum is corrected for that. If p, d or f levels of Tl and uranium form a band edge, spin–orbit coupling mixes them, which can brighten a weak or forbidden transition, though not one that parity forbids, and can shrink the spread between polarisations. r²SCAN+rVV10 misplaces the f levels of uranium, so the transitions from or to them are unreliable.", "The remaining notes are on the crystal's structure and ground state.", "The crystal's relaxation moved far from the starting structure.", "The crystal's relaxation began in space group R3m with 14 atoms in the primitive cell, and didn't keep that symmetry."]}, "run_times": {"this_property": ["HSE06 single point with band energies, 2 runs (14 atoms, 18 k-points, bands at 6 k-points, spin-polarised): 56 min each on 16 vCPUs (Intel Xeon).", "PBEsol+U single point, 2 runs (14 atoms, 9 k-points, spin-polarised): 50 s to 2.8 min each on 4 vCPUs (Intel Xeon).", "PBEsol+U search for the lowest filling of the orbitals (14 atoms, 9 k-points, spin-polarised, light settings): 7.6 min on 4 vCPUs (Intel Xeon).", "r²SCAN+rVV10 single point with independent-particle optics, 2 runs (14 atoms, 100 k-points, spin-polarised): 7.0 min (1 k-point for the optics, 55 empty bands) and 22 min (114 empty bands, k·p interpolation between the k-points) on 16 vCPUs (Intel Xeon).", "Together these used 38 vCPU-hours."]}}